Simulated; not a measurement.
{"formula": "BeCdSn2As4", "space_group": "I-4", "property": "point defect", "of": {"defect": "Ni on Sn's site", "site": ["Sn", "2d", 0, 0.5, 0.75]}, "method": {"name": "HSE06 supercell at one k-point, with the atoms held where r²SCAN+rVV10 left them after a search in PBEsol, and corrected for its size", "program": "VASP 6.6.1, with our DFT code for the band gap and the permittivities, our DFT code for the step to the valence-band top, and pydefect 0.10.1 for the correction", "known_error": "Twelve levels of V to Ni in five semiconductors, none an oxide or halide, lay 0.2 eV too near the valence band on average and up to 0.75. Any check of this hybrid's levels against measurement, here or in the notes, used r²SCAN's step from the supercell's highest filled level to the valence-band top. None was repeated with the hybrid's own step, which is used here. That step is calculated in our DFT code, and is taken to be the same in VASP."}, "notes": ["Charges from +2 to −4 were calculated, in a supercell of 48 atoms whose images lie 10.9 Å apart. There, at one mean-value k-point, away from Γ, VASP relaxed 35 defect structures with PBEsol, and then, with r²SCAN+rVV10, the best at each charge that the defect held. A relaxation stops, often at its first step in the second functional, once it is predicted to gain under 4 meV more in the first or 8 meV in the second, and that gain is counted. One that runs out of steps may have up to 50 meV left. The size correction (after Kumagai and Oba) uses a static permittivity of 13.9 to 14.1 by axis, from our DFT code's perturbation theory with r²SCAN. That functional gives this crystal a direct gap of only 0.51 eV, so the permittivity is a rough one, from a coarse k-mesh that avoids the points of high symmetry. Of two sites it is on the one that is lowest at a charge of −2, by 0.32 eV in PBEsol. Its other charges were started only there, and on another site its levels may differ.", "Only the nearest neighbours are listed, so longer bonds may be left out.", "The remaining notes are on the crystal's structure and ground state.", "With spin–orbit coupling a gap in r²SCAN+rVV10 is usually too narrow, so it needn't be nearer the real one than the gap without."], "caution": "Some of these results are doubtful; see the notes after them.", "values": {"host_band_gap_eV": 0.83, "stable_charges": [0, -1, -2], "transition_levels": [{"charges": "0/-1", "above_valence_band_eV": 0.27, "below_conduction_band_eV": 0.57}, {"charges": "-1/-2", "above_valence_band_eV": 0.56, "below_conduction_band_eV": 0.28}]}, "structure": {"cell": {"a": 5.817, "c": 11.733}, "sites": [["Be", "2a", 0, 0, 0], ["Cd", "2c", 0, 0.5, 0.25], ["Sn", "2b", 0, 0, 0.5], ["Sn", "2d", 0, 0.5, 0.75], ["As", "8g", 0.2238, 0.2248, 0.8854]], "relaxed_in": "r²SCAN+rVV10", "starting_structure": "a calculated one from the Open Quantum Materials Database"}, "ground_state": {"method": "r²SCAN+rVV10", "program": "our DFT code", "energy_above_hull_meV_per_atom": 22, "magnetic_order": "none"}, "notes_on_the_results": {"notes": ["VASP then ran HSE06 on four of the defect's structures and on the perfect cell, with the atoms held. Those are the states that were stable in r²SCAN or might become so, with any other spin that lay lowest in PBEsol but that neither of the two could hold, and the hybrid hasn't tested any other charge. The valence-band top is the perfect cell's highest level, moved by HSE06's own step from its k-point to the true top, and the gap of 0.8 eV is HSE06's by our DFT code. These values leave out spin–orbit coupling, which narrows the ground state's gap by 0.10 eV. The step from the perfect cell's highest filled level to the valence-band top is 0.47 eV, by two HSE06 runs in our DFT code on r²SCAN+rVV10's structures: the perfect supercell at its one k-point, and the crystal's own cell on a k-mesh. Having only one k-point shifts that level, usually downwards through the exact exchange, and counting the step from it cancels that error.", "As the Fermi level rises through the gap, the defect's charge goes from 0 to −1, then −2. (0/−1) lies 0.27 eV above the valence-band top and 0.57 eV below the conduction-band bottom. (−1/−2) lies 0.56 eV above the valence-band top and 0.28 eV below the conduction-band bottom. No positive state was found to be stable in the gap (though the crossing (+1/0) lies only 0.28 eV inside the valence band).", "Counting from the valence-band top, the study from r²SCAN+rVV10's energies, in the same gap, has (0/−1) at 0.42 eV; (−1/−2) at 0.72 eV.", "At a charge of −2, with two unpaired electrons and 76% of the atoms' spin on one Ni, it has 4 As at 2.33 Å, where Sn had 4 As at 2.60 Å. At a charge of −1, with one unpaired electron and 68% of the atoms' spin on one Ni, it has 4 As at 2.30 to 2.34 Å, where Sn had 4 As at 2.60 Å. At a charge of 0, it has 4 As at 2.31 Å, where Sn had 4 As at 2.60 Å.", "Where Ni has a partly filled d or f shell, its levels are less sure, since its structures and spins come from semilocal functionals, and a hybrid too can misplace such a shell. That near the conduction-band bottom, and at so high a charge, (−1/−2) may not lie in the gap at all, given the error of the correction for the cell's size.", "In r²SCAN another spin lay about as low at a charge of −1. The hybrid may not have been run with that spin, so such a charge may be more stable than it seems here.", "The remaining notes are on the crystal's structure and ground state.", "In r²SCAN+rVV10, a gap as narrow as this crystal's is often half the real one, or less."]}, "run_times": {"this_property": ["Our DFT code, r²SCAN single point, 2 runs (8 atoms): 9 s (4×4×4 k-mesh) and 15 s (200 k-points) on 4 vCPUs (AMD EPYC).", "Our DFT code, r²SCAN single point with band energies, 2 runs (8 atoms, 128 k-points): 10 s (bands at 3 k-points) and 24 s (bands at 97 k-points) on 4 vCPUs (AMD EPYC).", "Our DFT code, HSE06 single point with band energies (8 atoms, 75 k-points, bands at 1 k-point): 44 s on 16 vCPUs (AMD EPYC).", "Our DFT code, r²SCAN single point with band energies (8 atoms, 5×5×5 k-mesh, bands at 4 k-points): 15 s on 4 vCPUs (AMD EPYC).", "Our DFT code, r²SCAN DFPT permittivity and Born charges with their ground state (8 atoms, 4×4×4 k-mesh): 3.2 min on 16 vCPUs (AMD EPYC).", "Our DFT code, r²SCAN DFPT Γ-point phonons with their ground state (8 atoms, 4×4×4 k-mesh): 11 min on 16 vCPUs (AMD EPYC).", "pydefect, finite-size charge corrections, 40 runs: 2 to 3 s each on 4 vCPUs (AMD EPYC), summing to 89 s.", "Our DFT code, HSE06 single point of the perfect supercell for the step to the valence-band top (48 atoms, 1 k-point): 26 s on 16 vCPUs (Intel Xeon).", "Our DFT code, HSE06 single point with band edges for the step to the valence-band top (8 atoms, 125 k-points): 41 s on 16 vCPUs (Intel Xeon).", "Its runs, timed or not, include those on the perfect crystal, and the semilocal search for the defect's structures."]}}